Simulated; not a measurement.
{"formula": "Cu4SnP10", "space_group": "R3m", "property": "point defect", "of": {"defect": "P vacancy", "site": ["P", "9b", 0.1713, 0.8287, 0.3326]}, "method": {"name": "HSE06 supercell at one k-point, with the atoms held where r²SCAN left them after a search in PBEsol, and corrected for its size", "program": "VASP 6.6.1, with our DFT code for the band gap and the permittivities, and pydefect 0.10.1 for the correction", "known_error": "This sort of defect wasn't checked systematically, but donors' levels deeper than 0.1 eV were 0.3 eV from measured ones on average, and anion vacancies' 0.5 eV."}, "notes": ["VASP then ran HSE06 on four of the defect's structures and on the perfect cell, with the atoms held. Those are the states that were stable in r²SCAN or might become so, and the hybrid hasn't tested any other charge. The valence-band top is the perfect cell's highest level, moved by r²SCAN's step from its k-point to the true top, and the gap of 1.0 eV is HSE06's by our DFT code. These values leave out spin–orbit coupling, which hardly changes the ground state's gap."], "caution": "Some of these results are doubtful; see the notes after them.", "values": {"host_band_gap_eV": 1.04}, "structure": {"cell": {"a": 7.276, "c": 17.762}, "sites": [["Cu", "3a", 0, 0, 0], ["Cu", "9b", 0.1632, 0.8368, 0.2067], ["Sn", "3a", 0, 0, 0.4279], ["P", "3a", 0, 0, 0.873], ["P", "9b", 0.1631, 0.8369, 0.832], ["P", "9b", 0.1647, 0.8353, 0.7092], ["P", "9b", 0.1713, 0.8287, 0.3326]], "relaxed_in": "r²SCAN", "starting_structure": "a calculated one from the Materials Project"}, "ground_state": {"method": "r²SCAN", "program": "our DFT code", "energy_above_hull_meV_per_atom": 0, "magnetic_order": "none"}, "notes_on_the_results": {"notes": ["Charges from +3 to −3 were calculated, in a supercell of 60 atoms whose images lie 10.3 Å apart. There, at one mean-value k-point, away from Γ, VASP relaxed 23 defect structures with PBEsol, and then, with r²SCAN, the best at each charge that the defect held. A relaxation stops, often at its first step in the second functional, once it is predicted to gain under 4 meV more in the first or 8 meV in the second, and that gain is counted. One that runs out of steps may have up to 50 meV left. The size correction (after Kumagai and Oba) uses a static permittivity of 15.1 to 16.4 by axis. Of three sites it is on the one that is lowest at a charge of +1, by 0.22 and 0.25 eV in PBEsol. Its other charges were started only there, and on another site its levels may differ. Of the four sites that P has, only three were calculated.", "As the Fermi level rises through the gap, the defect's charge goes from +1 to 0, then −1. (+1/0) lies 0.85 eV above the valence-band top and 0.19 eV below the conduction-band bottom. (0/−1) lies 1.01 eV above the valence-band top and 0.04 eV below the conduction-band bottom.", "Counting from the valence-band top, the study from r²SCAN's energies, in the same gap, has (+1/0) at 0.86 eV; (0/−1) at 0.99 eV.", "At a charge of +1, its 2 nearest P (at first 2.20 Å away) move about 0.2 Å inwards, and its nearest Cu (at first 2.24 Å away) moves about 0.3 Å outwards. At a charge of 0, with one unpaired electron and 42% of the atoms' spin on one Sn, its 2 nearest P (at first 2.20 Å away) move about 0.25 Å inwards, and its nearest Cu (at first 2.24 Å away) moves about 0.3 Å outwards. At a charge of −1, its 2 nearest P (at first 2.20 Å away) move about 0.3 Å inwards, and its nearest Cu (at first 2.24 Å away) moves about 0.3 Å outwards.", "In r²SCAN another spin lay about as low at a charge of −1. The hybrid wasn't run with that spin, so such a charge may be more stable than it seems here.", "The charge 0 is stable by only 0.08 eV, which is within this method's error, so it may not be stable at all. The level (0/−1) lies so near the conduction-band bottom that the charge −1 may not be stable.", "The remaining notes are on the crystal's structure and ground state.", "At its size, the gap in r²SCAN is typically 20 to 40% too narrow, by our tests, and can be under half the real one."]}, "run_times": {"this_property": ["Our DFT code, r²SCAN single point (15 atoms, 50 k-points): 9 s on 4 vCPUs (Intel Xeon Platinum 8488C).", "Our DFT code, HSE06 single point with band energies (15 atoms, 4×4×4 k-mesh, bands at 2 k-points): 75 s on 16 vCPUs (AMD EPYC).", "Our DFT code, r²SCAN single point with band energies (15 atoms, 4×4×4 k-mesh, bands at 4 k-points): 8 s on 4 vCPUs (AMD EPYC).", "Our DFT code, r²SCAN DFPT Γ-point phonons, permittivity and Born charges with their ground state (15 atoms, 108 k-points, 6×6×6 k-mesh for the density and further k-points of its own for the field's response): 2.6 min on 16 vCPUs (AMD EPYC).", "pydefect, finite-size charge corrections, 28 runs: 2 to 4 s each on 4 vCPUs, summing to 74 s.", "Its runs, timed or not, include those on the perfect crystal, and the semilocal search for the defect's structures."]}}